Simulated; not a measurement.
{"film": "amorphous Ga–Zn oxide (Ga:Zn = 1:2)", "defect": "an oxygen vacancy", "method": "Plane-wave PAW DFT in VASP 6.6.1, with the potentials In_d, Ga_d_GW, Zn, O and H, at 450 eV, in a periodic amorphous cell of about 72 metal atoms, made self-consistent at the one k-point (¼, ¼, ¼). Each run begins with a rough one in PBEsol, which in a charged cell gives a BRMIX warning, as it starts from neutral atoms. Every run is a single point at a structure that r²SCAN relaxed in our DFT code, in a cell that a learned potential had quenched. A defect's structure is a minimum from a search about one site. It needn't be the lowest there, nor its charge the stable one. The cell has one defect for about 100 O, and a uniform background cancels any charge. Its O are matched to the perfect film's by the least movement, which also names any vacant site, and a distance from the defect is from the nearest of that site and its H. r²SCAN and LAK are meta-GGAs, and HSE06 is a screened hybrid. A shift is a core electron's binding energy, as XPS sees it, less its element's mean in the perfect cell. An initial-state shift has no hole, and is that of the depth of r²SCAN's 1s level, for the metals too. A shift with the hole comes from the cost in total energy of taking an electron from one atom's O 1s, In 3d, Ga 2p or Zn 2p shell and out of the cell, while the valence electrons relax, without spin, and the atoms and the other core electrons are held. That cost less the 1s level's depth is set against its mean over eight O, or two atoms of that metal, drawn at random from the perfect cell, and the difference is added to the initial-state shift. A defect's cell is aligned with the perfect one on the levels of the half of the atoms that lie furthest from the defect. The atoms described are any hydroxyl's O, the nearest metal to any H on metal and, where electrons are trapped, the nearby metal or pair of metals whose spheres gain most s electrons in r²SCAN. Beside an H, those must also match the metals that hold the electrons in our DFT code. If that leaves no O or no metal, the most changed one is added, which is that within 4 Å whose 1s level the defect moves most, up or down. In, Ga and Zn count as bonded to O within 2.65, 2.35 and 2.5 Å, and to H within 2.45, 2.2 and 2.25, and H to O within 1.3.", "film's_making": "The film is modelled by 7 cubic, periodic and stoichiometric cells of 156 atoms, with no surface and no hydrogen of their own. A learned potential cooled each from a melt, at 30 K/ps from 1,900 to 700 K, at no pressure. Most compositions were cooled more slowly, but those like this one then tend to crystallise. 1 more of this film's cells was dropped for beginning to crystallise. r²SCAN relaxed the cells to zero pressure, though a cube keeps a shear stress of about 1 GPa, and aged them: it put a vacancy (neutral, and +2) or a proton at each O, or a hydride beside each metal atom, relaxed, undid that and relaxed again, and kept any form that was over 0.04 eV lower with no O–O or metal–metal bond. A wider search can still find lower ones. A sputtered or ALD film isn't made so, and its structure may differ.", "known_errors": "An initial-state shift can have the wrong sign beside a defect: in our first 450 or so defects, r²SCAN's hole added 0.4 to 1.0 eV at a hydroxyl, and took 0.3 to 1.0 eV from a metal with trapped electrons, 0.2 ± 0.1 from a hydride's metal and 0.1 ± 0.2 from an O beside a vacancy. Beside a charged defect that was alone, with no free carriers, the shifts would be roughly 0.2 eV higher for each positive charge and lower for each negative one, which can be 100% of them, and that isn't added. The few drawn atoms leave the zero of the shifts with a hole unsure by about 0.04 eV, or 8% of a shift of 0.5 eV. In five defects' cells, a cutoff of 600 eV or four k-points moved r²SCAN's shifts by at most 0.01 eV, or 2% of their mean size. Between gases, such shifts were within about 5% of those of PySCF with all electrons, though each metal had only two or three gases. No larger cell was tried, and no second code has repeated a film.", "lab_check": "Against hydroxyls' measured O 1s shifts in eight crystalline hydroxides and oxyhydroxides, r²SCAN's were 14% (0.16 eV) off on average, mostly too small, which passes our bar of 25%. LAK's and HSE06's were 12% off. In amorphous InGaZnO₄, ZnGa₂O₄ and ZnAl₂O₄, seven separations of O 1s from a metal's line, less the same in that metal's own oxide, were 92% (0.23 eV) off in r²SCAN, which misses that bar, though the sources themselves scatter by 0.1 to 0.3 eV. The shifts of metal–metal bonds in GaSe and InSe had the right sign and were 33% too small, but are too few for a test. No shift at a vacancy or a hydride was checked.", "series": "XPS shifts: oxygen vacancies in amorphous Ga–Zn oxide (Ga:Zn = 1:2)", "cell": {"name": "cell 4, site 75", "atoms_with_no_defect": "Ga24 Zn48 O84", "side_Å": 12.56, "film's_density_g/cm³": 5.14}, "charge": "+2", "metals_about_the_vacant_site_in_the_perfect_film": "Ga2Zn2", "atoms_within_4_Å_of_the_defect_or_described_below,_by_their_numbers_in_this_cell,_xyz_in_Å": "the vacant site: 0.00 0.00 0.00; Zn 66: -0.40 1.40 -1.49; O 122: 1.13 0.27 -1.80; Ga 10: 2.20 -0.21 -0.39; O 123: 0.11 2.41 0.22; Ga 18: 0.58 1.58 1.84; O 89: 2.03 0.60 1.32; Zn 41: -2.17 -1.03 -0.98; O 88: -2.21 0.79 -1.54; O 86: -0.34 0.39 2.89; O 130: 2.04 -2.01 -0.82; O 103: -2.99 -0.47 0.70; Zn 62: -2.03 -0.47 2.34; O 77: -1.47 -2.73 -1.09; Zn 59: 1.26 -1.40 -2.79; Zn 49: -3.16 1.46 0.06; Zn 44: 0.77 -3.45 -0.34; O 113: 0.59 -3.28 1.58; Zn 35: 1.34 3.46 -1.03; O 99: 0.25 2.89 -2.59", "about_this_form": ["The film doesn't go back once this defect is undone, so its changes include a lasting rearrangement."], "atoms": [{"line": "O 1s of atom 89", "is": "the most changed O within 4 Å", "neighbours_(and_how_many_O_each_metal_has)": "Ga at 1.82 Å (4 O), Ga at 1.89 Å (4 O), Ga at 1.91 Å (4 O)", "from_the_defect_Å": 2.5, "in_the_perfect_film": "Ga at 1.84 Å (4 O), Ga at 1.84 Å (4 O), Ga at 1.96 Å (5 O)", "moved_from_there_Å": 0.44, "initial-state_shift_in_r²SCAN_eV": 0.77, "of_which_the_change_from_the_perfect_film_eV": 0.63, "shift_with_the_hole_eV": {"r²SCAN": 0.98, "LAK": 1.02, "HSE06": 1.08}}, {"line": "Zn 2p of atom 41", "is": "the most changed metal within 4 Å", "neighbours": "O at 1.85, 1.90 and 1.95 Å; nearest metal Zn at 2.87 Å", "from_the_defect_Å": 2.6, "in_the_perfect_film": "O at 1.89, 1.92, 2.02 and 2.03 Å; nearest metal Zn at 2.74 Å", "moved_from_there_Å": 0.64, "initial-state_shift_in_r²SCAN_eV": 0.81, "of_which_the_change_from_the_perfect_film_eV": 0.75, "shift_with_the_hole_eV": {"r²SCAN": 0.68, "LAK": 0.65, "HSE06": 0.72}}], "other_atoms_within_4_Å": {"columns": "the atom (and its neighbours), its distance from the defect in Å, its initial-state shift in r²SCAN, and the change in that from the perfect film, in eV", "rows": ["Zn 66 (4 O) 2.09 0.00 -0.17", "O 122 (GaZn2, was GaZn3) 2.14 0.14 0.13", "Ga 10 (4 O, was 5 O) 2.24 0.66 0.22", "O 123 (GaZn3, was GaZn2) 2.42 0.42 0.50", "Ga 18 (4 O) 2.49 0.56 0.59", "O 88 (Zn4) 2.81 0.60 0.49", "O 86 (GaZn3) 2.93 0.01 -0.10", "O 130 (GaZn3) 2.97 0.15 -0.04", "O 103 (Zn4) 3.11 0.15 0.10", "Zn 62 (4 O) 3.13 -0.05 0.04", "O 77 (GaZn3) 3.29 0.28 -0.16", "Zn 59 (4 O) 3.36 0.04 0.03", "Zn 49 (4 O) 3.48 0.52 -0.02", "Zn 44 (5 O, was 4 O) 3.55 -0.22 0.00", "O 113 (GaZn2) 3.69 -0.17 -0.02", "Zn 35 (4 O) 3.85 -0.07 -0.25", "O 99 (GaZn3) 3.89 0.06 -0.13"]}, "initial-state_shifts_in_r²SCAN_of_the_cell's_83_O": {"mean_change_from_the_perfect_film_of_the_10_within_4_Å_eV": 0.14, "greatest_eV": {"here": 0.88, "at_the_same_sites_in_the_perfect_film": 0.81}, "number_over_+0.8_eV": {"here": 2, "at_the_same_sites_in_the_perfect_film": 1}}, "rough_addition_to_the_shifts_beside_the_defect_if_it_were_alone,_with_no_background_or_free_carriers,_as_a_point_charge_in_the_film's_calculated_static_permittivity_eV": 0.5, "mean_seconds_for_one_hole_on_16_vCPUs,_with_the_last_two_starting_from_r²SCAN's_orbitals": {"the start in PBEsol": 260, "r²SCAN": 316, "LAK": 331, "HSE06": 2427}, "run_times": ["r²SCAN ground state, with core levels and field gradients, in VASP, 2 runs (155 to 156 atoms): 418 to 521 s each on 16 vCPUs (Intel Xeon).", "single points with a core hole in r²SCAN, then LAK, then HSE06, in VASP, 2 runs (155 atoms): 2,970 to 3,702 s each on 16 vCPUs (AMD EPYC).", "LAK ground state, with core levels and field gradients, in VASP (155 atoms): 699 s on 16 vCPUs (AMD EPYC).", "HSE06 ground state, with core levels and field gradients, in VASP (155 atoms): 3,175 s on 16 vCPUs (AMD EPYC)."]}